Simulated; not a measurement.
{"series": "Permittivity and gap: rutile TiO₂ with n times 2 Al for Ti and 1 O vacancy, in the lowest arrangement found, as a (101) film clamped to the lattice of MoO₂", "what_changes": "the share", "about": "These values are gathered from the members' own records, and the series may have further members that aren't given here. A pair of members is compared in the methods that have both. The methods disagree on it if two put it in opposite orders, each by more than any stated margin, and it's otherwise too close to tell if one is within that margin. Signs are counted likewise. A percentage is null where the mean size is within the margin. Agreement between methods doesn't show that they're right.", "quantities": [{"quantity": "1000 over the static permittivity normal to the film", "methods_and_checks": [{"for": ["n = 0"], "about": "DFT in VASP at 0 K, in small ordered cells, from structures that the learned potential PET-MAD proposed. Each functional has its own relaxations. A ferroelectric cell's permittivity is that of one frozen domain. So a dopant or strain that makes it more polar can lower it here, and yet raise it at room temperature, by bringing the Curie point nearer. No such permittivity has a check against measurements. Of the checks against measurements that bear on such cells, r²SCAN+rVV10 passed 1 and missed 3, as the members' records say. Undoped rutile TiO₂ is much too soft here. Its permittivity in r²SCAN+rVV10 is about 270 along a and 440 along c, against a measured 90 and 167 at room temperature, and 115 and 251 at 4 K (Samara and Peercy). So it probably turns polar too readily with strain or dopants. In PBEsol even the stress-free crystal distorts, by its vibration at (½, ½, ¼), which the real one doesn't."}, {"for": ["n = 1 in 16 formula units, Ti₁₄Al₂O₃₁", "n = 1 in 8 formula units, Ti₆Al₂O₁₅"], "about": "DFT in VASP at 0 K, in small ordered cells, from structures that the learned potential PET-MAD proposed. Each functional has its own relaxations. A ferroelectric cell's permittivity is that of one frozen domain. So a dopant or strain that makes it more polar can lower it here, and yet raise it at room temperature, by bringing the Curie point nearer. No such permittivity has a check against measurements. Of the checks against measurements that bear on such cells, r²SCAN+rVV10 passed 1 and missed 4, as the members' records say. It missed the check of changes with doping and alloying. A doped cell is one arrangement in one shape of cell, either of which can decide the sign of a change. Undoped rutile TiO₂ is much too soft here. Its permittivity in r²SCAN+rVV10 is about 270 along a and 440 along c, against a measured 90 and 167 at room temperature, and 115 and 251 at 4 K (Samara and Peercy). So it probably turns polar too readily with strain or dopants. In PBEsol even the stress-free crystal distorts, by its vibration at (½, ½, ¼), which the real one doesn't."}], "members": [{"member": "n = 0", "r²SCAN+rVV10": 8.1, "PBEsol": 7.4, "LDA": 6.6}, {"member": "n = 1 in 16 formula units, Ti₁₄Al₂O₃₁", "note": "Its own record lists a doubt."}, {"member": "n = 1 in 8 formula units, Ti₆Al₂O₁₅", "note": "As the cell repeats, its added Al atoms form endless sheets of sites under 4.7 Å apart. By formal charges, its ions' shifts give a polarisation in µC/cm² of 20.8 in r²SCAN+rVV10, 21.5 in PBEsol and 19.5 in the LDA. Since the film keeps the shear of its dopants' order, lengths in its plane differ by up to 1.3% in r²SCAN+rVV10 from those of an unsheared film on that electrode, whose permittivity could differ by tens of percent. Its own record lists a doubt.", "r²SCAN+rVV10": 15.0, "PBEsol": 13.0, "LDA": 15.0}]}, {"quantity": "1000 over the mean static permittivity", "methods_and_checks": [{"for": ["n = 0"], "about": "DFT in VASP at 0 K, in small ordered cells, from structures that the learned potential PET-MAD proposed. Each functional has its own relaxations. A ferroelectric cell's permittivity is that of one frozen domain. So a dopant or strain that makes it more polar can lower it here, and yet raise it at room temperature, by bringing the Curie point nearer. No such permittivity has a check against measurements. Of the checks against measurements that bear on such cells, r²SCAN+rVV10 passed 1 and missed 3, as the members' records say. Undoped rutile TiO₂ is much too soft here. Its permittivity in r²SCAN+rVV10 is about 270 along a and 440 along c, against a measured 90 and 167 at room temperature, and 115 and 251 at 4 K (Samara and Peercy). So it probably turns polar too readily with strain or dopants. In PBEsol even the stress-free crystal distorts, by its vibration at (½, ½, ¼), which the real one doesn't."}, {"for": ["n = 1 in 16 formula units, Ti₁₄Al₂O₃₁", "n = 1 in 8 formula units, Ti₆Al₂O₁₅"], "about": "DFT in VASP at 0 K, in small ordered cells, from structures that the learned potential PET-MAD proposed. Each functional has its own relaxations. A ferroelectric cell's permittivity is that of one frozen domain. So a dopant or strain that makes it more polar can lower it here, and yet raise it at room temperature, by bringing the Curie point nearer. No such permittivity has a check against measurements. Of the checks against measurements that bear on such cells, r²SCAN+rVV10 passed 1 and missed 4, as the members' records say. It missed the check of changes with doping and alloying. A doped cell is one arrangement in one shape of cell, either of which can decide the sign of a change. Undoped rutile TiO₂ is much too soft here. Its permittivity in r²SCAN+rVV10 is about 270 along a and 440 along c, against a measured 90 and 167 at room temperature, and 115 and 251 at 4 K (Samara and Peercy). So it probably turns polar too readily with strain or dopants. In PBEsol even the stress-free crystal distorts, by its vibration at (½, ½, ¼), which the real one doesn't."}], "members": [{"member": "n = 0", "r²SCAN+rVV10": 7.5, "PBEsol": 7.7, "LDA": 6.2}, {"member": "n = 1 in 16 formula units, Ti₁₄Al₂O₃₁", "note": "Its own record lists a doubt.", "r²SCAN+rVV10": 8.0}, {"member": "n = 1 in 8 formula units, Ti₆Al₂O₁₅", "note": "As the cell repeats, its added Al atoms form endless sheets of sites under 4.7 Å apart. By formal charges, its ions' shifts give a polarisation in µC/cm² of 20.8 in r²SCAN+rVV10, 21.5 in PBEsol and 19.5 in the LDA. Since the film keeps the shear of its dopants' order, lengths in its plane differ by up to 1.3% in r²SCAN+rVV10 from those of an unsheared film on that electrode, whose permittivity could differ by tens of percent. Its own record lists a doubt.", "r²SCAN+rVV10": 16.6, "PBEsol": 15.3, "LDA": 17.6}]}, {"quantity": "the permittivity between fields of ±1 MV/cm normal to the film", "methods_and_checks": [{"for": ["n = 0"], "about": "DFT in VASP at 0 K, in small ordered cells, from structures that the learned potential PET-MAD proposed. Each functional has its own relaxations. Of the checks against measurements that bear on such cells, r²SCAN+rVV10 passed none and missed 1, as the members' records say."}, {"for": ["n = 1 in 16 formula units, Ti₁₄Al₂O₃₁", "n = 1 in 8 formula units, Ti₆Al₂O₁₅"], "about": "DFT in VASP at 0 K, in small ordered cells, from structures that the learned potential PET-MAD proposed. Each functional has its own relaxations. Of the checks against measurements that bear on such cells, r²SCAN+rVV10 passed none and missed 1, as the members' records say. A doped cell is one arrangement in one shape of cell, either of which can decide the sign of a change."}], "members": [{"member": "n = 0", "r²SCAN+rVV10": 126.0, "PBEsol": 138.0}, {"member": "n = 1 in 16 formula units, Ti₁₄Al₂O₃₁", "note": "The field switches it in every functional. Its own record lists a doubt."}, {"member": "n = 1 in 8 formula units, Ti₆Al₂O₁₅", "note": "As the cell repeats, its added Al atoms form endless sheets of sites under 4.7 Å apart. Since the film keeps the shear of its dopants' order, lengths in its plane differ by up to 1.3% in r²SCAN+rVV10 from those of an unsheared film on that electrode, whose permittivity could differ by tens of percent. Its own record lists a doubt.", "r²SCAN+rVV10": 65.2, "PBEsol": 73.6, "LDA": 64.8}]}, {"quantity": "the gap, in eV", "methods_and_checks": [{"for": ["n = 0"], "about": "DFT in VASP at 0 K, in small ordered cells, from structures that the learned potential PET-MAD proposed. Each functional has its own relaxations, but for the hybrids and any G₀W₀, which are on the r²SCAN+rVV10 structures. Of the checks against measurements that bear on such cells, HSE06 passed 1 and missed none, as the members' records say."}, {"for": ["n = 1 in 16 formula units, Ti₁₄Al₂O₃₁", "n = 1 in 8 formula units, Ti₆Al₂O₁₅"], "about": "DFT in VASP at 0 K, in small ordered cells, from structures that the learned potential PET-MAD proposed. Each functional has its own relaxations, but for the hybrids and any G₀W₀, which are on the r²SCAN+rVV10 structures. Of the checks against measurements that bear on such cells, HSE06 passed 1 and missed none, as the members' records say. A doped cell is one arrangement in one shape of cell, either of which can decide the sign of a change."}], "members": [{"member": "n = 0", "r²SCAN+rVV10": 2.46, "PBEsol": 2.13, "LDA": 2.06, "HSE06": 3.64, "dielectric-dependent hybrid": 3.38}, {"member": "n = 1 in 16 formula units, Ti₁₄Al₂O₃₁", "note": "Its own record lists a doubt.", "r²SCAN+rVV10": 2.53, "PBEsol": 2.19, "LDA": 2.13, "HSE06": 3.72, "dielectric-dependent hybrid": 3.64}, {"member": "n = 1 in 8 formula units, Ti₆Al₂O₁₅", "note": "As the cell repeats, its added Al atoms form endless sheets of sites under 4.7 Å apart. Since the film keeps the shear of its dopants' order, lengths in its plane differ by up to 1.3% in r²SCAN+rVV10 from those of an unsheared film on that electrode, whose permittivity could differ by tens of percent. Its own record lists a doubt.", "r²SCAN+rVV10": 2.63, "PBEsol": 2.25, "LDA": 2.19, "HSE06": 3.85, "dielectric-dependent hybrid": 3.95}], "agreement": {"margin": 0.02, "all methods": {"on_each_member's_sign": {"agree": 3, "disagree": 0}, "on_each_pair's_order": {"agree": 3, "disagree": 0}}, "PBEsol against r²SCAN+rVV10": {"on_each_member's_sign": {"agree": 3, "disagree": 0}, "on_each_pair's_order": {"agree": 3, "disagree": 0}, "mean_difference": -0.35, "mean_absolute_difference_as_percent_of_the_mean_size": 13.8, "mean_absolute_difference_in_changes_between_members_as_percent_of_their_mean_size": 29.4}, "LDA against r²SCAN+rVV10": {"on_each_member's_sign": {"agree": 3, "disagree": 0}, "on_each_pair's_order": {"agree": 3, "disagree": 0}, "mean_difference": -0.413, "mean_absolute_difference_as_percent_of_the_mean_size": 16.3, "mean_absolute_difference_in_changes_between_members_as_percent_of_their_mean_size": 23.5}, "HSE06 against r²SCAN+rVV10": {"on_each_member's_sign": {"agree": 3, "disagree": 0}, "on_each_pair's_order": {"agree": 3, "disagree": 0}, "mean_difference": 1.2, "mean_absolute_difference_as_percent_of_the_mean_size": 47.1, "mean_absolute_difference_in_changes_between_members_as_percent_of_their_mean_size": 23.5}, "dielectric-dependent hybrid against r²SCAN+rVV10": {"on_each_member's_sign": {"agree": 3, "disagree": 0}, "on_each_pair's_order": {"agree": 3, "disagree": 0}, "mean_difference": 1.12, "mean_absolute_difference_as_percent_of_the_mean_size": 44.0, "mean_absolute_difference_in_changes_between_members_as_percent_of_their_mean_size": 235.3}}}]}